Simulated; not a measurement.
{"formula": "K2TiI2Br4", "space_group": "C2/m", "property": "band gap", "method": {"name": "HSE06, without phonons or spin–orbit coupling, but for the values that name the coupling", "program": "dft", "known_error": "We have no test on such crystals, and in our tests on other compounds of early transition metals HSE06 was usually wider than the measured gap, mostly an edge of absorption, by 0.4 to 1.0 eV."}, "notes": ["The change that spin–orbit coupling makes to the gap is from HSE06 made self-consistent with it.", "Coordinates of k are in the reciprocal axes of the conventional cell."], "values": {"band_gap_eV": 2.27, "gap_type": "indirect, but nearly direct", "valence_top_at": "Γ", "conduction_bottom_at": "zone-boundary point k = (0.5, 0.5, −0.5)", "least_direct_gap_eV": 2.29, "least_direct_gap_at": "Γ", "band_gap_with_spin_orbit_eV": 2.03, "least_direct_gap_with_spin_orbit_eV": 2.04}, "structure": {"cell": {"a": 13.153, "b": 7.341, "c": 7.46, "beta": 123.86}, "sites": [["K", "4i", 0.25, 0, 0.7884], ["Ti", "2a", 0, 0, 0], ["I", "4i", 0.2496, 0, 0.3166], ["Br", "8j", 0.0311, 0.2403, 0.7967]], "relaxed_in": "r²SCAN+rVV10", "starting_structure": "a calculated one from the Alexandria database"}, "ground_state": {"method": "r²SCAN+rVV10", "program": "dft", "energy_above_hull_meV_per_atom": 6, "band_gap_eV": 1.48, "band_gap_with_spin_orbit_eV": 1.27, "magnetic_order": "none"}, "run_times": {"this_property": ["HSE06 single point with band energies (9 atoms, 48 k-points, bands at 4 k-points): 13 s on 16 vCPUs (AMD EPYC).", "HSE06 single point (9 atoms, 16 k-points): 7 s on 16 vCPUs (AMD EPYC).", "HSE06+SOC single point (9 atoms, 16 k-points): 71 s on 16 vCPUs (Intel Xeon).", "Together these used 24 vCPU-minutes."]}}